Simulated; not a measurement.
{"formula": "CaPtGe2", "space_group": "Immm", "property": "barrier to an atom's migration", "of": {"atom": "Ge", "mechanism": "interstitial", "path": "the easiest that leads in all three directions"}, "method": {"name": "r²SCAN in a supercell, on paths from nudged elastic bands in the learned potential PET-OMat", "program": "The DFT code, with UPET 0.3.1 and ASE 3.30 for the paths", "known_error": ""}, "notes": ["The barrier is the least energy, above the lowest form of one isolated interstitial, at which the hops that were found join into one network in three directions. The energy to make the interstitial, its binding to other defects, and zero-point motion are left out.", "The potential's own figures, the hops' lengths and the size corrections come from structures that the learned potential PET-OMat relaxed and DFT didn't. The potential was trained on PBE.", "Each energy has its own size correction, for the strain between the defect and its periodic copies, which the potential finds in a cell of 256 atoms.", "Within one search, any second potential only recalculates the energies, with no atom moved, and its figures aren't given here.", "An element's sites are numbered in the order in which the structure lists them.", "The search follows a limited number of forms and hops, and can miss a lower path.", "Fixed settings of the search for hops, unless a run says otherwise: BFGS relaxes the defect's forms to 0.015 eV/Å or for 150 steps, whichever comes first. Each hop is first relaxed halfway along, in up to 5 of the roomiest ways past the atoms in between. Only hops that may bear on a barrier, and a few more, get a band, by one of those ways. Another way gets one only if its middle lies below that band's top, so a lower way can be missed. A band starts with 5 to 9 images between its ends, and has springs of 1 eV/Å² and the improved tangent. FIRE moves it to 0.3 eV/Å or for 25 steps, and then, with its top image climbing and looser limits for the others, to 0.04 eV/Å or for 80 steps. A band that passes a resting place is split there. A top image that hasn't settled is then moved on its own, by BFGS. A hop is given up if its ends relax to other places, if over 0.12 eV/Å is left on its top image, or if an atom jumps over 2.2 Å between images. In a larger cell BFGS relaxes each form and saddle to 0.01 eV/Å or for 110 steps, with a saddle kept from moving along its unstable mode, or along its band if none is found. It counts as lost there if its fastest atom's distance to one of its 4 nearest neighbours changes by over 0.3 Å. Any band still running 120 minutes into the search is stopped, and so is any relaxation at 180 minutes.", "Fixed settings of the denser bands in PET-OMat: up to 12 hops that still have no saddle, and may decide the easiest path or the barrier that was asked for, get such bands from two starts, and keep the lower. Those have 7 to 35 images between their ends, whatever number the run has set, and springs of 5 eV/Å². FIRE moves them whole for up to 250 steps, and only then do their top images climb, by BFGS. They are given up 220 minutes into the search, and in this potential the search's other two limits on time are 180 minutes longer than usual.", "Fixed settings of DFT's correction of a hop: it takes up to 10 quasi-Newton steps, which start from the potential's force constants and move no atom over 0.2 Å. They end once the next is predicted to change the energy by under 0.02 eV, or 0.06 after the last that is allowed, and that change is added. A saddle whose first forces reach 0.15 eV/Å (rms) is also tested by a step off it, if any step is left.", "The values leave out spin–orbit coupling."], "caution": "Some of these results are doubtful; see the notes after them.", "structure": {"cell": {"a": 4.417, "b": 8.851, "c": 16.109}, "sites": [["Ca", "4g", 0, 0.247, 0], ["Ca", "4i", 0, 0, 0.2028], ["Pt", "8l", 0, 0.2505, 0.3517], ["Ge", "4i", 0, 0, 0.4229], ["Ge", "4j", 0.5, 0, 0.0748], ["Ge", "8l", 0, 0.3511, 0.1974]], "relaxed_in": "r²SCAN", "starting_structure": "a calculated one from the Materials Project"}, "values": {"barrier_in_all_three_directions_eV": 2.43, "hops_calculated_in_DFT": [{"between": "form A and form C", "atoms_move_in_step": false, "atoms_move_by_Å": [5.51, 2.55, 1.25], "saddle_above_the_lowest_form_eV": 2.43}, {"between": "form B and form D", "atoms_move_by_Å": [4.21, 2.83, 1.24], "saddle_above_the_lowest_form_eV": 2.76}, {"between": "form A and form D", "atoms_move_in_step": false, "atoms_move_by_Å": [4.21, 2.55, 1.24, 1.24], "saddle_above_the_lowest_form_eV": 2.76}], "neighbours_of_the_atom_that_moves_farthest": {"at_the_limiting_saddle": "1 Ge at 2.32 Å and 1 Pt at 2.33 Å", "nearest_other_atom_there": "Ca at 2.71 Å", "nearest_Ge_when_it_is_on_its_lattice_site": "1 at 2.64 Å"}, "size_correction_in_the_barrier_eV": -0.08, "by_the_learned_potential_alone": {"barrier_in_all_three_directions_eV": 2.32, "energies_along_the_limiting_hop_without_size_correction_eV": [0.0, 0.92, 1.13, 2.06, 2.08, 0.58, 1.1, 1.73, 2.4, 0.59, 0.46], "limiting_hop_bows_by_Å": 1.7}}, "ground_state": {"method": "r²SCAN", "program": "dft", "energy_above_hull_meV_per_atom": 0, "magnetic_order": "none"}, "notes_on_the_results": {"notes": ["The supercell has 128 atoms and repeats every 12.5 Å, with the crystal's lattice held. The interstitial is neutral, since the crystal is a metal. PET-MAD was tried first, but didn't reach the saddle of a hop that might decide the barrier.", "As the potential relaxes it, without DFT, the interstitial can rest in several forms. Form A is a pair of Ge atoms 2.49 Å apart, in place of one on a site of Ge1. Form B, which is 0.34 eV higher, is at (0.50, 0.00, 0.46), with 6 Ge at 2.73 to 2.80 Å and 2 Ca at 2.79 Å. Form C, which is 0.46 eV higher, is at (0.50, 0.50, 0.50), with 4 Ge at 2.61 Å and 4 Ca at 2.77 to 3.22 Å. Form D, which is 0.50 eV higher, is a pair of Ge atoms 2.46 Å apart, in place of one on a site of Ge2.", "The path also needs 3 other kinds of hop, with lower saddles, which this calculation left to the potential.", "In the potential, and before any correction for the cell's size, the limiting hop has a resting place on the way, 1.82 eV below the saddle.", "On the potential's interstitial and saddle, r²SCAN found forces of 0.11 eV/Å (rms). Relaxing them in r²SCAN moved atoms by up to 0.45 Å. That took 1 step for the interstitial and 3 steps for the saddle.", "Of 40 candidate hops, the potential has a finished band for 34. The search dropped 5 of the 40 beforehand, for lying over about 5 eV halfway or for sliding to another resting place. With no correction for the cell's size, it has the limiting hop's top at 2.40 eV. The lowest hops that this calculation left to the potential are one from form A to form B, in which 2 atoms move together, by 1.25 and 1.09 Å, with its top at 0.36 eV; one from form B to form B, of 1.34 Å along c, at 0.47 eV; one from form C to form D, in which 2 atoms move together, by 1.44 and 1.24 Å, at 0.73 eV. Those with no finished band include one from form B to form C, in which 2 atoms move, by 4.44 and 2.83 Å, whose roughly relaxed middle lies at 2.68 eV.", "The easiest path, which crosses the crystal along a, takes 0.60 eV without a size correction, by a calculation that rests partly on structures which only the potential PET-MAD relaxed.", "The remaining notes are on the crystal's structure and ground state.", "Learned potentials relaxed some other structures of this formula and put them higher, and DFT didn't calculate them, so one may still be lower."]}, "run_times": {"this_property": ["The learned potential PET-MAD, relaxations and nudged elastic bands for an interstitial's hops, then single points of the smaller cell in PET-OMat (129 atoms, at least 27 paths, minima and saddles relaxed again with 257 atoms): 5.0 h on 16 vCPUs (AMD EPYC).", "The learned potential PET-OMat, relaxations and nudged elastic bands for an interstitial's hops, then single points of the smaller cell in PET-MAD (129 atoms, at least 34 paths, minima and saddles relaxed again with 257 atoms): 3.4 h on 16 vCPUs (AMD EPYC).", "The learned potential PET-OMat, finite-difference Hessian to precondition DFT's steps, 4 runs (129 atoms): 78 s to 2.4 min each on 4 vCPUs, summing to 7.9 min.", "r²SCAN single point, 12 runs (129 atoms, 32 k-points): 4.2 to 20 min each on 16 vCPUs, summing to 2.3 h.", "Together these used 173 vCPU-hours."]}}